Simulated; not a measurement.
{"material": "amorphous SiO₂/largely crystalline HfO₂ with an oxide layer of 50% Be and 50% Mg, at 10.9×10¹⁴ cations/cm²", "family": "thinner and thicker dipole layers between amorphous silica and largely crystalline hafnia", "design": {"dopant": "Be", "codopant": "Mg", "share": 50, "cations": 12}, "added_cations_1e14_per_cm2": {"Be": 5.44, "Mg": 5.44}, "method": "Learned potentials made this structure. NEP89 quenched the two films, and PET-MAD relaxed them, and then, with every mass set to 25 u, melted the middle of the stack at 5000 K, held it at 3200 K for 4.5 ps, cooled it to 1400 K in 9 ps and then to 100 K, and relaxed it. r²SCAN at 500 eV (PAW, Γ point, dipole correction) then relaxed it for up to 12 steps, towards 0.12 eV/Å. Atoms tagged 0 stayed where the potentials put them, and those tagged 2 moved as one body. The undoped stacks' and crystalline oxides' values were calculated beforehand in the DFT code, with the same PAW files. A threshold shift is the vacuum step of a blank, which is the same stack with a layer of HfO₂, less this stack's. The blank's layer has as many cations as this one. What HSE06 adds to the blank is taken from a blank with eight. No cell was tested for whether bonds still join the silica to the hafnia.", "check_against_measurements": "At this dose the method failed its check. With La, Al and Y, mean shifts from the blank were 0.37 V off, where predicting no shift gives 0.29, though the three came out in the measured order. From the stack with no layer, which wasn't the check's zero, they were 0.20 V off. The measured values were interpolated or scaled from other doses, and the other elements and quantities are unchecked at this one. No measured shift was compared for Be. Measured with Mg alone, in other stacks: −0.2 V (Ritzenthaler et al., ICICDT 2015) and −0.5 V (Sato et al., VLSI Symposium 2008), both at unknown doses.", "limits": "There is no silicon channel, gate metal or fixed charge, and the layer was put at the interface by hand. The potentials have no explicit long-range electrostatics. PET-MAD's energies favour large dipoles more than r²SCAN's do, so it probably exaggerates differences between layers. The slab's free faces can set its gap. The melt's height is fixed by an assumed volume for each oxide, which the added thickness mostly repeats.", "note": "This is one small glass. Its step scatters from glass to glass by 0.6 to 1.2 V, depending on the layer, so only the mean of many is a prediction. A state's shares are as the DFT code divides it among the atoms, and another division would give other shares.", "zero_of_the_shifts": "The blank only adds HfO₂ to HfO₂, which should shift nothing, yet its vacuum step lies 0.41 ± 0.05 V from that of the stack with no layer, for an unknown cause. So the zero of these shifts is unsure by about that much, and those from the blank were mostly more negative than the measured ones. This layer's mean shift is negative from the blank and positive from the stack with no layer, so the calculation doesn't show which way it moves a threshold.", "threshold_shift_of_all_cells_V": {"mean": -0.399, "standard_error": 0.084, "cells": 128, "mean_from_the_stack_with_no_layer": 0.011}, "r2SCAN": {"vacuum_step_hafnia_less_silica_eV": -0.788, "slab_gap_eV": 4.144, "highest_filled_state_shares": {"O": 0.95, "Si": 0.0, "Hf": 0.05, "Mg": 0.0, "Be": 0.0}, "lowest_empty_state_shares": {"O": 0.53, "Si": 0.04, "Hf": 0.33, "Mg": 0.08, "Be": 0.03}, "threshold_shift_V": 0.043, "largest_force_left_eV_per_angstrom": 0.099, "dopants": {"Be": {"effective_coordination_number": 3.03, "oxygen_bond_angstrom": 1.555, "share_of_its_oxygens_on_Si": 0.47, "share_of_its_oxygens_on_Hf": 0.59}, "Mg": {"effective_coordination_number": 4.53, "oxygen_bond_angstrom": 2.04, "share_of_its_oxygens_on_Si": 0.38, "share_of_its_oxygens_on_Hf": 0.62}}, "Si_O_Si_bridges": 41, "oxygens_on_one_Si": 14, "O_O_bonds": 0}, "structure_from_the_learned_potentials": {"cell_angstrom": [10.5, 10.5, 28.0], "elements": "O O O Si O Si O Si O O O Si Si O Si O Si O O Si O O O Si Si O O O Si Si O Si O Si O Si O Si O Si O O Si O Si O O O O Si O O O O O O O O O O Si O Si O Si O O O O O Si O Hf Hf O Hf O O O O O O Hf O Hf Hf O Hf O Hf O O O O O Hf Hf Hf O O Hf O Hf O O O O Hf Hf O O O Hf O O O Hf O O Hf O O O Hf O O O O O O Hf O Hf O O O Hf O O Hf O O Hf O Mg O Mg O Be O O Be Be Mg Be Mg O Mg Mg O O O Be O O O Be O", "tags": "111010011010001111101001000000111001010101100100101101010011110010001110222112122122121111221112111212121121212122121122212221212111212212121221111111111111111111111111", "positions_angstrom": [[2.576, 5.944, 9.822], [3.133, 4.355, 11.798], [4.756, 0.302, 9.663], [3.048, 6.274, 8.295], [5.7, 5.775, 9.643], [3.704, 4.766, 5.83], [3.866, 1.414, 7.34], [3.627, 0.14, 10.775], [1.113, 8.982, 14.637], [5.513, 8.206, 5.215], [6.765, 4.5, 11.861], [8.765, 9.824, 6.148], [5.03, 0.634, 8.157], [2.208, 0.648, 5.391], [2.229, 5.669, 11.361], [0.231, 8.434, 12.135], [5.635, 7.208, 8.897], [6.752, 9.044, 12.713], [8.386, 1.578, 9.713], [8.962, 6.721, 6.339], [4.054, 5.444, 14.289], [8.94, 5.704, 7.619], [10.147, 10.12, 5.303], [10.063, 5.853, 12.75], [7.987, 1.631, 8.134], [7.657, 6.452, 5.368], [0.04, 3.918, 8.776], [5.44, 9.821, 7.266], [5.764, 9.775, 5.658], [8.961, 4.293, 8.415], [0.314, 6.682, 13.954], [5.601, 8.507, 11.717], [0.622, 1.354, 8.758], [3.611, 1.467, 5.74], [2.461, 5.691, 5.227], [3.94, 6.807, 13.461], [8.666, 0.412, 7.338], [8.992, 1.374, 11.186], [1.766, 6.825, 7.474], [0.998, 10.275, 8.927], [6.324, 6.992, 7.412], [7.83, 4.319, 9.59], [3.572, 3.107, 10.814], [6.371, 1.542, 8.207], [6.106, 6.777, 5.807], [9.226, 10.325, 11.524], [8.414, 3.063, 7.485], [5.112, 5.533, 5.404], [2.277, 10.261, 9.994], [1.471, 6.856, 5.865], [6.062, 8.241, 10.127], [10.469, 9.287, 9.573], [4.819, 0.511, 5.063], [8.618, 6.557, 12.412], [8.879, 8.308, 6.744], [5.09, 3.375, 10.256], [3.632, 4.993, 7.45], [3.628, 3.132, 5.417], [0.635, 5.489, 11.555], [8.323, 2.048, 12.479], [10.478, 10.242, 14.466], [2.564, 6.839, 12.5], [1.202, 9.896, 5.81], [1.726, 8.403, 5.33], [6.366, 4.476, 10.315], [1.096, 9.805, 7.414], [4.09, 7.516, 8.493], [7.354, 10.024, 5.331], [4.266, 9.516, 11.763], [2.31, 3.068, 9.778], [0.735, 2.698, 9.611], [10.402, 6.494, 5.597], [4.039, 9.395, 22.503], [9.296, 9.39, 22.515], [5.186, 0.642, 22.937], [2.898, 9.314, 18.793], [0.597, 0.831, 13.429], [0.26, 2.39, 21.118], [4.984, 2.506, 13.882], [5.511, 5.894, 21.118], [5.182, 4.145, 22.932], [9.576, 8.428, 17.463], [4.035, 5.892, 22.502], [8.042, 2.39, 20.932], [3.089, 9.51, 15.567], [1.377, 0.642, 21.4], [1.634, 0.663, 19.279], [5.689, 0.512, 17.355], [4.031, 4.32, 18.937], [0.233, 4.485, 17.638], [0.262, 9.392, 21.12], [8.037, 5.894, 20.931], [1.635, 7.753, 19.297], [6.107, 5.779, 17.051], [1.47, 4.187, 19.299], [1.372, 7.641, 21.396], [3.598, 3.612, 14.816], [2.981, 2.61, 18.685], [3.782, 8.021, 14.499], [2.746, 0.647, 22.875], [0.387, 0.962, 17.643], [10.439, 7.636, 22.93], [9.859, 7.594, 15.742], [5.181, 7.642, 22.933], [10.257, 0.564, 15.81], [6.825, 0.509, 19.189], [8.0, 0.642, 22.893], [2.799, 6.005, 18.831], [4.036, 2.392, 22.505], [1.8, 9.805, 17.107], [2.785, 5.889, 20.913], [9.45, 4.437, 13.195], [1.373, 4.14, 21.398], [2.79, 9.403, 20.915], [1.741, 5.766, 17.153], [5.517, 9.395, 21.123], [8.026, 2.254, 18.802], [3.15, 0.723, 14.512], [2.742, 4.143, 22.871], [9.294, 2.388, 22.515], [0.257, 5.889, 21.114], [6.958, 9.39, 17.102], [7.996, 7.643, 22.888], [6.627, 4.143, 21.414], [10.439, 4.139, 22.932], [7.034, 7.701, 19.287], [2.789, 2.39, 20.914], [7.099, 4.141, 19.28], [2.743, 7.644, 22.865], [9.312, 0.518, 18.814], [8.205, 9.243, 18.728], [6.643, 2.326, 17.326], [9.291, 5.888, 22.514], [4.103, 0.898, 18.53], [7.996, 4.141, 22.888], [8.046, 9.4, 20.932], [7.602, 5.541, 15.838], [10.443, 0.639, 22.935], [9.122, 9.327, 14.339], [6.631, 0.643, 21.417], [5.586, 0.186, 15.233], [5.516, 2.392, 21.124], [6.626, 7.643, 21.415], [7.87, 7.401, 15.303], [10.393, 2.776, 13.082], [9.607, 5.615, 16.125], [5.736, 7.628, 17.805], [9.391, 5.333, 18.694], [1.054, 7.903, 13.257], [10.468, 2.319, 11.058], [4.076, 3.129, 16.64], [10.379, 9.384, 11.041], [4.706, 1.09, 14.396], [7.047, 9.296, 14.878], [8.134, 5.37, 19.454], [5.577, 4.035, 17.808], [4.316, 9.294, 17.12], [8.665, 8.588, 12.488], [6.742, 3.0, 13.16], [3.508, 1.61, 11.525], [1.834, 2.998, 14.049], [1.541, 2.584, 17.284], [7.839, 5.153, 12.843], [5.108, 7.083, 12.374], [9.554, 2.745, 17.63], [4.078, 7.523, 18.78], [1.929, 1.487, 13.926], [7.136, 4.614, 14.245]]}, "structure_after_r2SCAN": {"cell_angstrom": [10.5, 10.5, 28.0], "elements": "O O O Si O Si O Si O O O Si Si O Si O Si O O Si O O O Si Si O O O Si Si O Si O Si O Si O Si O Si O O Si O Si O O O O Si O O O O O O O O O O Si O Si O Si O O O O O Si O Hf Hf O Hf O O O O O O Hf O Hf Hf O Hf O Hf O O O O O Hf Hf Hf O O Hf O Hf O O O O Hf Hf O O O Hf O O O Hf O O Hf O O O Hf O O O O O O Hf O Hf O O O Hf O O Hf O O Hf O Mg O Mg O Be O O Be Be Mg Be Mg O Mg Mg O O O Be O O O Be O", "tags": "111010011010001111101001000000111001010101100100101101010011110010001110222112122122121111221112111212121121212122121122212221212111212212121221111111111111111111111111", "positions_angstrom": [[2.576, 5.921, 9.807], [3.1, 4.326, 11.782], [4.737, 0.292, 9.654], [3.048, 6.274, 8.295], [5.676, 5.751, 9.618], [3.704, 4.766, 5.83], [3.866, 1.414, 7.34], [3.599, 0.122, 10.754], [1.058, 8.949, 14.553], [5.513, 8.206, 5.215], [6.737, 4.449, 11.827], [8.765, 9.824, 6.148], [5.03, 0.634, 8.157], [2.208, 0.648, 5.391], [2.197, 5.639, 11.334], [0.163, 8.381, 12.067], [5.631, 7.192, 8.892], [6.701, 9.024, 12.682], [8.367, 1.582, 9.708], [8.962, 6.721, 6.339], [4.004, 5.432, 14.254], [8.94, 5.704, 7.619], [10.147, 10.12, 5.303], [10.019, 5.815, 12.681], [7.987, 1.631, 8.134], [7.657, 6.452, 5.368], [0.04, 3.918, 8.776], [5.44, 9.821, 7.266], [5.764, 9.775, 5.658], [8.961, 4.293, 8.415], [0.264, 6.643, 13.887], [5.559, 8.48, 11.69], [0.591, 1.344, 8.74], [3.611, 1.467, 5.74], [2.461, 5.691, 5.227], [3.896, 6.789, 13.419], [8.666, 0.412, 7.338], [8.971, 1.35, 11.175], [1.766, 6.825, 7.474], [0.973, 10.27, 8.921], [6.324, 6.992, 7.412], [7.815, 4.321, 9.572], [3.548, 3.086, 10.794], [6.371, 1.542, 8.207], [6.106, 6.777, 5.807], [9.17, 10.291, 11.476], [8.414, 3.063, 7.485], [5.112, 5.533, 5.404], [2.247, 10.247, 9.982], [1.471, 6.856, 5.865], [6.056, 8.222, 10.117], [10.432, 9.278, 9.533], [4.819, 0.511, 5.063], [8.57, 6.51, 12.344], [8.879, 8.308, 6.744], [5.052, 3.356, 10.216], [3.632, 4.993, 7.45], [3.628, 3.132, 5.417], [0.604, 5.455, 11.495], [8.309, 2.011, 12.48], [10.44, 10.22, 14.351], [2.52, 6.815, 12.466], [1.202, 9.896, 5.81], [1.726, 8.403, 5.33], [6.339, 4.449, 10.283], [1.096, 9.805, 7.414], [4.09, 7.516, 8.493], [7.354, 10.024, 5.331], [4.222, 9.48, 11.724], [2.289, 3.041, 9.761], [0.714, 2.682, 9.603], [10.402, 6.494, 5.597], [3.959, 9.422, 22.375], [9.216, 9.417, 22.387], [5.106, 0.669, 22.809], [2.815, 9.322, 18.677], [0.591, 0.765, 13.294], [0.18, 2.417, 20.99], [4.908, 2.531, 13.797], [5.431, 5.921, 20.99], [5.102, 4.172, 22.804], [9.499, 8.466, 17.351], [3.955, 5.918, 22.374], [7.962, 2.417, 20.804], [3.023, 9.516, 15.469], [1.297, 0.669, 21.272], [1.551, 0.684, 19.148], [5.616, 0.565, 17.243], [3.949, 4.335, 18.809], [0.172, 4.47, 17.511], [0.183, 9.418, 20.992], [7.957, 5.92, 20.803], [1.554, 7.771, 19.159], [6.017, 5.81, 16.943], [1.39, 4.211, 19.172], [1.292, 7.668, 21.268], [3.507, 3.597, 14.74], [2.904, 2.62, 18.57], [3.753, 8.022, 14.434], [2.666, 0.674, 22.748], [0.308, 0.966, 17.516], [10.359, 7.663, 22.802], [9.803, 7.598, 15.65], [5.102, 7.669, 22.806], [10.223, 0.603, 15.655], [6.747, 0.547, 19.057], [7.92, 0.669, 22.766], [2.725, 6.016, 18.697], [3.956, 2.418, 22.377], [1.722, 9.812, 16.991], [2.705, 5.915, 20.786], [9.412, 4.401, 13.126], [1.293, 4.167, 21.27], [2.711, 9.43, 20.787], [1.686, 5.746, 17.006], [5.437, 9.422, 20.995], [7.961, 2.285, 18.67], [3.106, 0.726, 14.428], [2.662, 4.17, 22.743], [9.214, 2.414, 22.387], [0.177, 5.916, 20.987], [6.887, 9.431, 16.984], [7.917, 7.669, 22.76], [6.547, 4.169, 21.286], [10.359, 4.166, 22.805], [6.949, 7.732, 19.155], [2.709, 2.416, 20.786], [7.006, 4.164, 19.158], [2.663, 7.671, 22.738], [9.226, 0.545, 18.682], [8.117, 9.274, 18.607], [6.597, 2.363, 17.189], [9.211, 5.915, 22.386], [4.041, 0.927, 18.442], [7.916, 4.168, 22.76], [7.966, 9.426, 20.804], [7.54, 5.565, 15.776], [10.363, 0.666, 22.807], [9.08, 9.313, 14.251], [6.551, 0.67, 21.29], [5.566, 0.238, 15.122], [5.436, 2.419, 20.996], [6.546, 7.67, 21.287], [7.809, 7.411, 15.208], [10.348, 2.74, 13.075], [9.541, 5.632, 16.045], [5.657, 7.653, 17.674], [9.302, 5.274, 18.579], [0.988, 7.863, 13.191], [10.441, 2.292, 11.039], [4.017, 3.072, 16.54], [10.314, 9.349, 10.996], [4.649, 1.114, 14.308], [7.002, 9.321, 14.805], [8.05, 5.374, 19.341], [5.499, 4.062, 17.692], [4.251, 9.341, 17.008], [8.597, 8.535, 12.428], [6.707, 2.968, 13.144], [3.481, 1.588, 11.502], [1.746, 2.967, 13.974], [1.462, 2.591, 17.166], [7.813, 5.107, 12.799], [5.064, 7.049, 12.327], [9.479, 2.742, 17.476], [3.991, 7.537, 18.631], [1.882, 1.461, 13.821], [7.119, 4.594, 14.203]]}, "run_times": ["melt and quench of 2 cells with the learned potential PET-MAD, 64 runs (168 atoms): 2,767 to 6,503 s each on 4 vCPUs (AMD EPYC, Intel Xeon).", "r²SCAN relaxation, 128 runs (168 atoms): 121 to 727 s each on 16 vCPUs (AMD EPYC, Intel Xeon).", "HSE06 single point, 4 runs (168 atoms): 395 to 955 s each on 16 vCPUs (AMD EPYC, Intel Xeon)."]}